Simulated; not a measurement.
{"formula": "Mg2Ru2In", "space_group": "Cmmm", "property": "Mössbauer parameters", "of": {"nucleus": "99Ru"}, "method": {"name": "r²SCAN", "program": "dft", "known_error": "In our tests its isomer shifts missed 11 measured ones by 0.06 mm/s on average, of a range of 1.9."}, "notes": ["The parameters are for atoms at rest. Velocities are for the γ ray of 89.4 keV. The coupling is eQVzz, for the excited level's tabulated quadrupole moment Q of +231 mb (Stone, IAEA, INDC(NDS)-0833, 2021).", "The hyperfine field rests on the calculated magnetic order, leaves out its orbital and dipolar parts, which can be as large, and isn't given as a value. In our tests on two oxides, with parallel spins, it was 0.9 and 2.9 times the measured one.", "The isomer shift is against Ru metal, from the density at the nucleus by a straight line that is fitted to the measured shifts of 11 sites. Four of those are complex ions, which we calculated in salts of our own choice. We haven't compared this nucleus's calculated couplings with measured ones.", "Spin–orbit coupling is left out, which can move the gradients at and beside In. In our tests it moved some heavy elements' by next to nothing, and Bi's in Bi₂Se₃ by over half.", "The gradients are those of the magnetic state, whose order, uneven filling of the orbitals or slight distortion can give a site a gradient or an asymmetry that the structure's symmetry forbids.", "Where the asymmetry is near 1, the signs and Vzz's axis say little."], "caution": "The crystal's structure or ground state is in some doubt; see the notes after the results.", "values": {"sites": {"Ru": {"isomer_shift_mm_per_s": -0.18, "quadrupole_coupling_mm_per_s": 0.27, "Vzz_1e21_V_per_m2": 3.43, "asymmetry": 0.81, "Vzz_axis": "along c", "contact_hyperfine_field_T": null}}}, "structure": {"cell": {"a": 2.902, "b": 13.73, "c": 4.576}, "sites": [["Mg", "4i", 0, 0.3466, 0], ["Ru", "4j", 0, 0.1733, 0.5], ["In", "2c", 0.5, 0, 0.5]], "relaxed_in": "r²SCAN", "starting_structure": "a calculated one from the Alexandria database"}, "ground_state": {"method": "r²SCAN", "program": "dft", "energy_above_hull_meV_per_atom": 90, "magnetic_order": "antiferromagnetic"}, "notes_on_the_results": {"notes": ["At Ru the calculation gives a contact hyperfine field of size 3.8 T.", "By Löwdin's projections, Ru's d orbitals hold 7.66 electrons, and dxy + dx²−y² − (dxz + dyz)/2 − dz² is −0.41, with z along the axis of Vzz. These counts move charge from anions to cations, so they compare only between sites with like neighbours, and to about 0.03 electron. A positive imbalance makes Vzz more positive, but uneven p orbitals, which aren't counted, often outweigh it.", "The remaining notes are on the crystal's structure and ground state.", "Only some starts reach its moments, and DFT often gives such a metal moments that the real one lacks, so this one's may not be real."]}, "run_times": {"this_property": ["r²SCAN single point with electric field gradients, 2 runs (10 atoms, spin-polarised): 41 s (1,152 k-points) and 65 s (2,160 k-points) on 16 vCPUs (Intel Xeon).", "r²SCAN single point (10 atoms, 480 k-points, spin-polarised): 41 s on 16 vCPUs (Intel Xeon).", "Together these used 39 vCPU-minutes."]}}